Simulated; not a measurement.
{"formula": "Rb2MgHgI6", "space_group": "P1", "property": "relaxed structure and formation energy", "method": {"name": "r²SCAN+rVV10", "program": "our DFT code"}, "notes": ["The values with spin–orbit coupling rest on a further run, with no atom moved. All the others leave it out. In our tests on six compounds, our DFT code and VASP differed by 0.01 eV per atom on average in the coupling's effect on the formation energy.", "The hull is built from a list of measured and predicted phases of these elements, in the same method. Most of those were relaxed by a learned potential and then loosely by DFT, which in a few left the potential's cell as it was.", "A label such as Rb1 counts that element's sites, in the structure's order.", "The formation energy is relative to bcc Rb, hcp Mg, solid Hg and solid I₂.", "Our list of phases has no other structure of this formula, so none was compared.", "The gap of a halide in r²SCAN+rVV10 is typically 25 to 35% too narrow, by our tests.", "With spin–orbit coupling a gap in r²SCAN+rVV10 is usually too narrow, so it needn't be nearer the real one than the gap without."], "caution": "Some of these results are doubtful; see the notes after them.", "structure": {"cell": {"a": 7.649, "b": 8.405, "c": 8.783, "alpha": 102.81, "beta": 113.84, "gamma": 115.21}, "sites": [["Rb", "1a", 0, 0, 0], ["Rb", "1a", 0.0641, 0.5137, 0.5047], ["Mg", "1a", 0.496, 0.7611, 0.1909], ["Hg", "1a", 0.5359, 0.2789, 0.7035], ["I", "1a", 0.0344, 0.502, 0.075], ["I", "1a", 0.3418, 0.3811, 0.8788], ["I", "1a", 0.4763, -0.0207, 0.0047], ["I", "1a", 0.5975, 0.9875, 0.5706], ["I", "1a", 0.5591, 0.4836, 0.4884], ["I", "1a", 0.9529, 0.8882, 0.3712]], "relaxed_in": "r²SCAN+rVV10", "before_relaxation": {"source": "a calculated one from the Alexandria database", "space_group": "P1", "cell": {"a": 8.215, "b": 8.264, "c": 9.817, "alpha": 97.99, "beta": 108.97, "gamma": 114.76}, "sites": [["Rb", "1a", 0, 0, 0], ["Rb", "1a", 0.0187, 0.4885, 0.4412], ["Mg", "1a", 0.5192, 0.8359, 0.2729], ["Hg", "1a", 0.4875, 0.2499, 0.6539], ["I", "1a", 0.1628, 0.5126, 0.1303], ["I", "1a", 0.199, 0.2579, 0.7291], ["I", "1a", 0.5189, 0.12, 0.1645], ["I", "1a", 0.5413, 0.9387, 0.5849], ["I", "1a", 0.77, 0.5867, 0.6581], ["I", "1a", 0.8479, 0.8188, 0.287]]}}, "values": {"formation_energy_eV_per_atom": -1.115, "energy_above_hull_meV_per_atom": 52, "cohesive_energy_eV_per_atom": 2.41, "band_gap_eV": 1.72, "gap_is_direct": false, "least_direct_gap_eV": 1.73, "density_g_per_cm3": 4.68, "volume_Å3_per_atom": 41.1, "magnetic_order": "none", "formation_energy_with_spin_orbit_eV_per_atom": -1.104, "band_gap_with_spin_orbit_eV": 1.56, "least_direct_gap_with_spin_orbit_eV": 1.56, "dimensions_of_bonding": 3, "is_polar": true, "nearest_neighbours_Å": {"Mg–I": 2.73, "Hg–I": 2.77, "Rb–I": 3.66}, "neighbours": {"Rb1": "9 I at 3.70 to 4.48 Å [1 more I at 4.94 Å]", "Rb2": "8 I at 3.66 to 4.22 Å [2 more I at 4.69 to 4.73 Å]", "Mg": "5 I at 2.73 to 3.07 Å [MgI₅ square pyramid]", "Hg": "5 I at 2.77 to 3.46 Å [1 more I at 4.06 Å]", "I1": "1 Mg at 2.79 Å, 1 Hg at 3.14 Å and 3 Rb (1 at 3.66, 1 at 4.00 and 1 at 4.48 Å)", "I2 and I4": "1 Hg at 2.77 to 2.78 Å, 1 Mg at 3.03 to 3.07 Å and 2 Rb at 3.73 to 4.01 Å", "I3": "1 Mg at 2.73 Å and 4 Rb at 3.70 to 4.22 Å", "I5": "1 Hg at 2.83 Å and 4 Rb at 3.70 to 4.13 Å", "I6": "1 Mg at 2.73 Å, 1 Hg at 3.46 Å and 2 Rb at 3.70 and 3.89 Å"}, "lowest_mixture_of_other_formulas": [{"formula": "RbHgI3", "space_group": "P2_1/c", "share_of_atoms": 0.5, "formation_energy_eV_per_atom": -0.901, "structure_is_from": "Alexandria"}, {"formula": "RbMgI3", "space_group": "Pnma", "share_of_atoms": 0.5, "formation_energy_eV_per_atom": -1.433, "structure_is_from": "Alexandria"}], "energy_above_that_mixture_meV_per_atom": 52}, "notes_on_the_results": {"notes": ["DFT reaches this structure both by itself and after a learned potential has taken the relaxation's first steps. No distortion of lower symmetry was looked for, except any that an order of spins or orbitals brings, so the crystal may be unstable against one.", "The crystal's relaxation moved far from the starting structure.", "Through its 5 I, Mg shares corners with 4 Hg. Through its 5 I, Hg shares corners with 4 Mg. That count leaves out Rb.", "No moments survive from a start with parallel spins.", "The band gap is indirect, from the zone-boundary point k = (0, 0.5, −0.5) to Γ. The least direct gap lies at Γ. Here k is in the reciprocal axes of the conventional cell."], "on_the_method": {"known_error": "On compounds with a large volume per atom in our tests, it missed measured formation enthalpies by 0.06 eV per atom and volumes by 1.7% on average. Its competing phases and elements may have used any of our builds. Put on one zero, their energies agreed within 0.13 meV per atom in nine of ten, but about one magnetic run in fifty ended in another state."}}, "run_times": {"relaxation_and_ground_state": ["The learned potential PET-MAD, first guess at the structure, which DFT may not use (10 atoms): 16 s on 4 vCPUs (AMD EPYC).", "Our DFT code, r²SCAN+rVV10 single point, 2 runs (10 atoms, 3×3×3 k-mesh, spin-polarised): 18 to 38 s each on 16 vCPUs (Intel Xeon).", "Our DFT code, r²SCAN+rVV10 single point (10 atoms, 3×3×3 k-mesh): 22 s on 4 vCPUs (Intel Xeon).", "Our DFT code, r²SCAN+rVV10 relaxation, 5 runs (10 atoms): from 8 s (3×3×3 k-mesh, 2 steps) to 45 s (3×3×3 k-mesh, 16 steps) on 16 vCPUs (Intel Xeon), summing to 1.9 min.", "Our DFT code, r²SCAN+rVV10 single point with band energies, 2 runs (10 atoms, 3×3×3 k-mesh): 18 s (bands at 29 k-points) and 33 s (bands at 124 k-points) on 16 vCPUs (Intel Xeon).", "Our DFT code, r²SCAN+rVV10+SOC single point with band energies, 2 runs (10 atoms, 3×3×3 k-mesh): 30 s (with a search for the band edges over many further k-points) and 40 s (bands at 14 k-points) on 16 vCPUs (Intel Xeon).", "Together these used 80 vCPU-minutes."]}}